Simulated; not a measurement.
{"formula": "CuAl", "space_group": "C2/m", "property": "lattice thermal conductivity", "of": {"temperature_K": 600}, "method": {"name": "the phonons' Boltzmann equation with three-phonon, four-phonon and isotope scattering but none by electrons, and wave-like tunnelling between branches, on forces from r²SCAN", "program": "The DFT code, phono3py 4.13 and FourPhonon 1.3, with our own scripts for the force constants", "known_error": "In our test on six metals, against the lattice's part in published calculations that have the electrons' scattering, three came within 15% and three were about 2 to 4 times too high, and four carbides and nitrides that we checked for their high values were 4 to 9 times too high."}, "notes": ["The conductivity is a mean over directions, for the perfect lattice as it is at 0 K, whether or not that survives to this temperature.", "The force constants were fitted to the forces in 142 randomly displaced supercells, without the long-range forces of Born charges, which need a gap.", "In r²SCAN the crystal has no gap, or one of under 0.1 eV. Heat that electrons carry, which is most of a good metal's, is left out, and so is their scattering of phonons. In our test, InAs, InSb and black phosphorus, whose calculated gaps are under 0.1 eV, came within 13% of their measured conductivities. Cu, TiC and θ-TaN came within 15% of the lattice's part in published calculations that have that scattering, but W was 4 times as high. Al was about 2 to 3.5 times as high as published even without it. TiN, HfN, TaC and NbC, which were checked for their high values, were 4 to 9 times as high as published lattice parts.", "The strongest bonds set the cubic forces' share, which says little of a loosely held atom.", "The carriers' medians are weighted by the heat that each mode carries, and that of the free path needn't be the product of the other two. These medians follow whichever modes still carry the heat, so more scattering can raise them.", "Branches are counted from the lowest at each wavevector.", "The phonons' mesh has 910 wavevectors, and a listed mode's share of the heat is that of all its equivalent wavevectors together. The modes nearest Γ also stand for the longer waves that the mesh misses, so their shares, and those of the lowest frequencies, depend on the mesh.", "Tunnelling between branches is in the conductivity, and is left out of the shares of the heat and of the medians. Tunnelling isn't calculated again for any figure in grains, with one isotope or without four-phonon scattering.", "The grains' walls are taken to scatter every phonon.", "The heat capacity and the diffusivity too are the vibrations' alone.", "The supercells' electrons are smeared by 0.2 eV, which weakens any anomaly that comes from the Fermi surface.", "Wavevectors q are in the reciprocal axes of the conventional cell."], "caution": "Some of these results are doubtful; see the notes after them.", "structure": {"cell": {"a": 11.989, "b": 4.064, "c": 6.859, "beta": 124.98}, "sites": [["Cu", "2a", 0, 0, 0], ["Cu", "4i", 0.1088, 0, 0.4455], ["Cu", "4i", 0.2579, 0, 0.2753], ["Al", "2d", 0, 0.5, 0.5], ["Al", "4i", 0.1557, 0, 0.8499], ["Al", "4i", 0.3773, 0, 0.7591]], "relaxed_in": "r²SCAN", "starting_structure": "a measured one from the Crystallography Open Database"}, "values": {"conductivity_W_per_m_K": 2.5, "conductivity_by_axis_W_per_m_K": {"a": 2.2, "b": 2.8, "c": 2.2}, "principal_conductivities_W_per_m_K": [2.1, 2.7, 2.8], "isotopically_pure_conductivity_W_per_m_K": 2.5, "conductivity_in_100_nm_grains_W_per_m_K": 1.9, "lattice_thermal_diffusivity_mm2_per_s": 0.85, "isochoric_heat_capacity_MJ_per_m3_K": 2.95, "heat_carriers": {"median_free_path_nm": 20, "median_speed_km_per_s": 3.4, "median_lifetime_ps": 5.7, "percent_of_heat_capacity_that_carries_half_the_heat": 0.38}, "frequency_below_which_heat_is_carried_cm-1": {"50%": 61, "90%": 140}, "percent_of_heat_by_frequency_cm-1": {"0 to 40": 20, "40 to 60": 28, "60 to 80": 18, "80 to 100": 15, "100 to 120": 5, "120 to 140": 4, "140 to 160": 3, "160 to 180": 2, "over 180": 5}, "percent_of_heat_by_branch": {"1": 25, "2": 27, "3": 33, "4": 3, "5": 1, "6": 1, "7 to 30": 11}, "modes_that_carry_the_most_heat": [{"branch": 3, "at": "q = (0, 1/13, 0)", "equivalent_wavevectors": 2, "frequency_cm-1": 41, "speed_km_per_s": 6.3, "lifetime_ps": 20, "percent_of_heat": 4.1}, {"branch": 3, "at": "q = (1/5, 0, 0)", "equivalent_wavevectors": 2, "frequency_cm-1": 44, "speed_km_per_s": 6.3, "lifetime_ps": 18, "percent_of_heat": 3.9}, {"branch": 3, "at": "q = (1/5, 1/13, 0)", "equivalent_wavevectors": 4, "frequency_cm-1": 60, "speed_km_per_s": 6.2, "lifetime_ps": 9.2, "percent_of_heat": 3.2}, {"branch": 3, "at": "q = (3/35, 1/13, −1/7)", "equivalent_wavevectors": 4, "frequency_cm-1": 61, "speed_km_per_s": 6.1, "lifetime_ps": 9.2, "percent_of_heat": 3.2}, {"branch": 3, "at": "q = (3/35, 0, −1/7)", "equivalent_wavevectors": 2, "frequency_cm-1": 46, "speed_km_per_s": 6.2, "lifetime_ps": 12, "percent_of_heat": 2.6}, {"branch": 3, "at": "q = (2/7, 1/13, −1/7)", "equivalent_wavevectors": 4, "frequency_cm-1": 63, "speed_km_per_s": 5.7, "lifetime_ps": 7.9, "percent_of_heat": 2.4}, {"branch": 1, "at": "q = (0, 1/13, 0)", "equivalent_wavevectors": 2, "frequency_cm-1": 22, "speed_km_per_s": 3.5, "lifetime_ps": 31, "percent_of_heat": 1.9}, {"branch": 3, "at": "q = (2/7, 0, −1/7)", "equivalent_wavevectors": 2, "frequency_cm-1": 49, "speed_km_per_s": 5.6, "lifetime_ps": 11, "percent_of_heat": 1.9}], "heat_capacity_weighted_anharmonic_linewidth_percent_of_frequency": 5.1, "cubic_forces_at_classical_thermal_displacements_percent_of_harmonic": 26, "four_phonon_percent_of_heat_carrying_phonons_scattering": 10, "tunnelling_percent_of_conductivity": 12}, "ground_state": {"method": "r²SCAN", "program": "dft", "energy_above_hull_meV_per_atom": 0, "magnetic_order": "none"}, "notes_on_the_results": {"notes": ["The direction of the lowest principal value lies 25° from c.", "The conductivity would be 10% higher without four-phonon scattering, and unchanged in the relaxation-time approximation.", "Our own correction for the longest sound waves, which phono3py's mesh samples poorly, gives 15% of the conductivity.", "At 600 K its phonons are strongly damped. Heat then also shifts their frequencies, which is left out, and can change the value by a third or more.", "A separate calculation of its harmonic spectrum, by frozen waves, found no imaginary mode at its own wavevectors."]}, "run_times": {"this_property": ["Drawing of randomly displaced supercells: 2 s on 4 vCPUs (AMD EPYC).", "r²SCAN single point, 146 runs: from 11 s (30 atoms, 36 k-points) to 61 s (50 atoms, 72 k-points) on 16 vCPUs, summing to 57 min.", "phono3py and FourPhonon, phonon Boltzmann transport with three-phonon scattering and randomly sampled four-phonon processes, after a fit of force constants to given forces (10 atoms, 910 three-phonon q-points): 4.6 min on 16 vCPUs (AMD EPYC).", "Together these used 17 vCPU-hours."]}}